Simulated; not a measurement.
{"formula": "KTl(HF2)2", "space_group": "I422", "property": "elastic stiffness", "method": {"name": "r²SCAN, from the stresses under strains of about 1% with the atoms relaxed, at 0 K", "program": "dft", "known_error": "In our tests of r²SCAN on semiconductors and insulators without moments, the bulk modulus was typically 6% from the measured one (167 crystals), and the shear modulus 4%, mostly too high (57)."}, "notes": ["The constants are the independent ones, in Voigt's notation, with x along a and y in the plane of a and b.", "The first three moduli are a polycrystal's, as Hill's means of Reuss's and Voigt's bounds, and they give the sound speeds and the Debye temperature. The hydrostatic bulk modulus is a single crystal's, in the limit of zero pressure. The minimum conductivity is Cahill's estimate of what vibrations alone would carry in the same solid fully disordered, at high temperature, and isn't the crystal's.", "An elastically stable crystal can still have unstable vibrations.", "The values leave out spin–orbit coupling.", "The remaining notes are on the crystal's structure and ground state.", "Without spin–orbit coupling, the gap in r²SCAN of a halide of Tl or Pb is typically about 10% too narrow.", "With spin–orbit coupling a gap in r²SCAN is usually too narrow, so it needn't be nearer the real one than the gap without."], "structure": {"cell": {"a": 5.72, "c": 7.056}, "sites": [["K", "2a", 0, 0, 0], ["Tl", "2b", 0, 0, 0.5], ["H", "4d", 0, 0.5, 0.25], ["F", "8j", 0.3592, 0.8592, 0.25]], "relaxed_in": "r²SCAN", "starting_structure": "a calculated one from the Open Quantum Materials Database"}, "values": {"bulk_modulus_GPa": 31.9, "shear_modulus_GPa": 10.3, "young_modulus_GPa": 27.8, "poisson_ratio": 0.35, "elastically_stable": true, "elastic_constants_GPa": {"C11": 46.3, "C12": 27.4, "C13": 21.8, "C33": 52.5, "C44": 6.6, "C66": 17.7}, "density_g_per_cm3": 4.62, "hydrostatic_bulk_modulus_GPa": 31.9, "bulk_modulus_bounds_GPa": [31.9, 31.9], "shear_modulus_bounds_GPa": [9.4, 11.1], "universal_anisotropy_index": 0.9, "bulk_over_shear_modulus": 3.11, "young_moduli_along_x_y_z_GPa": [28.2, 28.2, 39.6], "linear_compressibilities_along_x_y_z_per_TPa": [10.5, 10.5, 10.3], "longitudinal_sound_speed_km_per_s": 3.14, "transverse_sound_speed_km_per_s": 1.49, "mean_sound_speed_km_per_s": 1.68, "debye_temperature_K": 205, "minimum_lattice_thermal_conductivity_W_per_m_K": 0.57}, "ground_state": {"method": "r²SCAN", "program": "dft", "energy_above_hull_meV_per_atom": 7, "magnetic_order": "none"}, "run_times": {"this_property": ["r²SCAN relaxation in a fixed cell for the elastic constants, 5 runs (8 atoms, 144 k-points): from 9 s (1 step) to 36 s (6 steps) on 4 vCPUs (Intel Xeon), summing to 2.0 min."]}}